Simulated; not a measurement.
{"series": "SiHBr2*, on the clean faces of conductors", "what_changes": "the face", "about": "These values are gathered from the members' own records, and the series may have further members that aren't given here. A pair of members is compared in the methods that have both. The methods disagree on it if two put it in opposite orders, each by more than any stated margin, and it's otherwise too close to tell if one is within that margin. Signs are counted likewise. A percentage is null where the mean size is within the margin. Agreement between methods doesn't show that they're right.", "quantities": [{"quantity": "the energy of 2 HBr(g) + SiH4(g) → SiHBr2* + 2.5 H2(g), in eV", "methods_and_checks": ["Plane-wave PAW DFT. rev-vdW-DF2 made the structures and vibrations, from starts that learned potentials proposed, and r²SCAN+rVV10, optB88-vdW and RPBE are single points on those structures. optB88-vdW is close kin to rev-vdW-DF2, so their agreement shows little, and RPBE has no dispersion, so it binds large fragments too weakly. A star marks what is adsorbed. Each fragment is alone in its cell on a clean face, where a film that grows is crowded and rough. Energies are electronic, with no zero-point energy unless they say so. Against 9 binding energies of H, O and small molecules on Ru, Rh and Ir, derived from measurements, the mean absolute error was 0.33 eV (29% of the mean size) in rev-vdW-DF2, 0.49 (43%) in r²SCAN+rVV10, 0.33 (29%) in optB88-vdW and 0.29 (25%) in RPBE. In rev-vdW-DF2, all of them were too strong. RPBE's error is mostly that of NH₃ and two alkanes, which it binds too weakly or not at all. In rev-vdW-DF2, 7 differences between them of over 0.2 eV (0.61 on average) were 25% off, and 100% had the right sign. So rev-vdW-DF2 missed our pass mark (0.2 eV and 25%, with differences under 50% off and 85% right in sign). Trends between faces are barely tested. No measured case had a halogen, a precursor or a large ligand, or was on Mo or a compound."], "members": [{"member": "C49-TiSi₂(021)", "rev-vdW-DF2": -2.56, "r²SCAN+rVV10": -2.67, "optB88-vdW": -2.59, "RPBE": -1.59}, {"member": "C54-TiSi₂(111)", "rev-vdW-DF2": -2.41, "r²SCAN+rVV10": -2.39, "optB88-vdW": -2.44, "RPBE": -1.47}, {"member": "C54-TiSi₂(131)", "note": "In DFT 1 of its 4 starts didn't stay whole, and the lowest of those became SiHBr* + Br*, so this minimum may be a high and short-lived one, whose energy is no guide to how strongly the face binds it.", "rev-vdW-DF2": -3.77, "r²SCAN+rVV10": -3.78, "optB88-vdW": -3.79, "RPBE": -2.56}, {"member": "HfSi(210)", "note": "In DFT 2 of its 5 starts didn't stay whole, and the lowest of those became SiH* + 2 Br*, so this minimum may be a high and short-lived one, whose energy is no guide to how strongly the face binds it.", "rev-vdW-DF2": -3.48, "r²SCAN+rVV10": -3.51, "optB88-vdW": -3.54, "RPBE": -2.31}, {"member": "Mo(110)", "note": "In DFT 3 of its 4 starts didn't stay whole, and the lowest of those became SiH* + 2 Br*, so this minimum may be a high and short-lived one, whose energy is no guide to how strongly the face binds it.", "rev-vdW-DF2": -3.57, "r²SCAN+rVV10": -3.87, "optB88-vdW": -3.51, "RPBE": -2.45}, {"member": "Mo(111)", "note": "In DFT 1 of its 2 starts didn't stay whole, and the lowest of those became SiH* + 2 Br*, so this minimum may be a high and short-lived one, whose energy is no guide to how strongly the face binds it.", "rev-vdW-DF2": -4.12, "r²SCAN+rVV10": -4.45, "optB88-vdW": -4.14, "RPBE": -3.1}, {"member": "Mo₃Si(110)", "rev-vdW-DF2": -3.02, "r²SCAN+rVV10": -3.01, "optB88-vdW": -3.05, "RPBE": -1.91}, {"member": "Mo₅Si₃(110)", "rev-vdW-DF2": -3.26, "r²SCAN+rVV10": -3.38, "optB88-vdW": -3.28, "RPBE": -2.24}, {"member": "NbSi₂(10-12)", "note": "In DFT 2 of its 5 starts didn't stay whole, and the lowest of those became SiHBr* + Br*, so this minimum may be a high and short-lived one, whose energy is no guide to how strongly the face binds it.", "rev-vdW-DF2": -2.53, "r²SCAN+rVV10": -2.52, "optB88-vdW": -2.47, "RPBE": -1.56}, {"member": "ScSi(010)", "note": "In DFT 3 of its 4 starts didn't stay whole, and the lowest of those became SiH* + 2 Br*, so this minimum may be a high and short-lived one, whose energy is no guide to how strongly the face binds it.", "rev-vdW-DF2": -3.68, "r²SCAN+rVV10": -3.72, "optB88-vdW": -3.8, "RPBE": -2.8}, {"member": "TiSi(210)", "rev-vdW-DF2": -3.22, "r²SCAN+rVV10": -3.2, "optB88-vdW": -3.25, "RPBE": -2.02}, {"member": "W(110)", "note": "In DFT 1 of its 3 starts didn't stay whole, and the lowest of those became SiH* + 2 Br*, so this minimum may be a high and short-lived one, whose energy is no guide to how strongly the face binds it.", "rev-vdW-DF2": -3.98, "r²SCAN+rVV10": -4.32, "optB88-vdW": -3.93, "RPBE": -2.99}, {"member": "ZrSi₂(021)", "rev-vdW-DF2": -2.75, "r²SCAN+rVV10": -2.88, "optB88-vdW": -2.79, "RPBE": -1.82}, {"member": "hexagonal MoSi₂(10-11)", "note": "It moves an atom of the slab by 0.83 Å, so it doesn't simply lie on the face as that was cut. It is 0.14 eV higher in rev-vdW-DF2 in the lowest pose found with no bond past the usual limit. In DFT 2 of its 6 starts didn't stay whole, and the lowest of those became SiBr2* + H*, so this minimum may be a high and short-lived one, whose energy is no guide to how strongly the face binds it.", "rev-vdW-DF2": -2.66, "r²SCAN+rVV10": -2.83, "optB88-vdW": -2.63, "RPBE": -1.41}, {"member": "tetragonal MoSi₂(110)", "note": "In DFT 1 of its 3 starts didn't stay whole, and the lowest of those became SiHBr* + Br*, so this minimum may be a high and short-lived one, whose energy is no guide to how strongly the face binds it.", "rev-vdW-DF2": -3.5, "r²SCAN+rVV10": -3.44, "optB88-vdW": -3.48, "RPBE": -2.19}, {"member": "tetragonal MoSi₂(112)", "rev-vdW-DF2": -2.67, "r²SCAN+rVV10": -2.8, "optB88-vdW": -2.78, "RPBE": -1.9}, {"member": "tetragonal WSi₂(112)", "note": "In DFT 2 of its 5 starts didn't stay whole, and the lowest of those became SiHBr* + Br*, so this minimum may be a high and short-lived one, whose energy is no guide to how strongly the face binds it.", "rev-vdW-DF2": -2.7, "r²SCAN+rVV10": -2.85, "optB88-vdW": -2.81, "RPBE": -1.93}], "agreement": {"margin": 0.05, "all methods but RPBE": {"on_each_member's_sign": {"agree": 17, "disagree": 0}, "on_each_pair's_order": {"agree": 120, "disagree": 2, "too_close_to_tell": 14}}, "all methods": {"on_each_member's_sign": {"agree": 17, "disagree": 0}, "on_each_pair's_order": {"agree": 115, "disagree": 7, "too_close_to_tell": 14}}, "r²SCAN+rVV10 against rev-vdW-DF2": {"on_each_member's_sign": {"agree": 17, "disagree": 0}, "on_each_pair's_order": {"agree": 126, "disagree": 2, "too_close_to_tell": 8}, "mean_difference": -0.102, "mean_absolute_difference_as_percent_of_the_mean_size": 3.7, "mean_absolute_difference_in_changes_between_members_as_percent_of_their_mean_size": 22.2}, "optB88-vdW against rev-vdW-DF2": {"on_each_member's_sign": {"agree": 17, "disagree": 0}, "on_each_pair's_order": {"agree": 123, "disagree": 0, "too_close_to_tell": 13}, "mean_difference": -0.0235, "mean_absolute_difference_as_percent_of_the_mean_size": 1.6, "mean_absolute_difference_in_changes_between_members_as_percent_of_their_mean_size": 9.9}, "RPBE against rev-vdW-DF2": {"on_each_member's_sign": {"agree": 17, "disagree": 0}, "on_each_pair's_order": {"agree": 121, "disagree": 5, "too_close_to_tell": 10}, "mean_difference": 1.04, "mean_absolute_difference_as_percent_of_the_mean_size": 32.7, "mean_absolute_difference_in_changes_between_members_as_percent_of_their_mean_size": 28.9}}}]}